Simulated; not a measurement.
{"formula": "CeMgTl", "space_group": "P-62m", "property": "altermagnetism and spin splitting", "method": {"name": "r²SCAN", "program": "dft", "known_error": "Its classing of a given order agreed with a second analysis for all 137 antiferromagnets in our tests, so it is as sure as the calculated order and structure."}, "notes": ["These values belong to the calculated collinear order, which may well not be the real one, and another order would have others.", "The values leave out spin–orbit coupling.", "The remaining notes are on the crystal's structure and ground state.", "r²SCAN leaves the 4f electron of trivalent Ce at the Fermi level, which can make an insulator a metal. A partly filled 4f shell has several states in r²SCAN, and a calculation can end in one that is up to 0.1 eV per atom above the lowest.", "r²SCAN can give a metal moments that are too large, or that the real one lacks, and can choose the wrong order."], "values": {"is_altermagnet": false, "largest_spin_moment_within_a_sphere_μB": 1.09}, "structure": {"cell": {"a": 7.777, "c": 4.794}, "sites": [["Ce", "3f", 0.4262, 0, 0], ["Mg", "3g", 0.7584, 0, 0.5], ["Tl", "1a", 0, 0, 0], ["Tl", "2d", "1/3", "2/3", 0.5]], "relaxed_in": "r²SCAN", "starting_structure": "a measured one from the Crystallography Open Database"}, "ground_state": {"method": "r²SCAN", "program": "dft", "energy_above_hull_meV_per_atom": 0, "magnetic_order": "antiferromagnetic"}, "notes_on_the_results": {"notes": ["In the calculated order, spins are parallel out to 4.01 Å, and opposed in all of the Ce–Ce pairs at 4.79 Å and in none at 5.74 Å. The real crystal's pattern can be another.", "It isn't an altermagnet, since a translation takes one spin's atoms to the other's, which makes the two spins' bands the same at every k-point. None of the orders that were searched is one.", "The remaining notes are on the crystal's structure and ground state.", "Spin–orbit coupling takes the ground state's density of states at the Fermi level from 0.06 to 0.09 per eV per atom."]}}